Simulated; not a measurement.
{"formula": "BaCe2O4", "space_group": "Pnma", "property": "band gap and magnetic moments under pressure", "method": {"name": "r²SCAN+U (U = 1 eV on Ce), from cells of slightly less and more volume with the shape and atoms relaxed, at 0 K", "program": "dft", "known_error": "In our tests of r²SCAN on nine mostly stiff crystals without moments, the gap's dE/d ln V was on average 1.0 eV from the measured one and its dE/dP 7 meV per GPa, though a soft crystal's error per GPa can be many times that, and those tests say nothing of a magnet's slopes."}, "notes": ["The remaining notes are on the crystal's structure and ground state.", "In our tests on UO₂, CeO₂ and CeF₃, the gap in r²SCAN+U was about 1 to 3 eV too narrow (against the measured gaps in Chen and Kaltsoyannis, J. Phys. Chem. C 126, 11426, 2022; Lukens et al., Chemical Science, 2023; and Itoh et al., Journal of Luminescence, 2009).", "r²SCAN+U can choose the wrong magnetic order, or give one to a crystal that really has none."], "caution": "The crystal's structure or ground state is in some doubt; see the notes after the results.", "values": {"gap_slope_with_pressure_meV_per_GPa": -37.3, "gap_slope_with_log_volume_eV": 3.48, "least_direct_gap_slope_with_log_volume_eV": 3.37, "log_moment_slope_with_log_volume": 0.07, "hydrostatic_bulk_modulus_GPa": 93.3}, "structure": {"cell": {"a": 10.675, "b": 3.645, "c": 12.57}, "sites": [["Ba", "4c", 0.249, 0.25, 0.1472], ["Ce", "4c", 0.0766, 0.25, 0.8878], ["Ce", "4c", 0.0795, 0.25, 0.3874], ["O", "4c", 0.0706, 0.25, 0.5765], ["O", "4c", 0.2878, 0.25, 0.8256], ["O", "4c", 0.3768, 0.25, 0.5181], ["O", "4c", 0.4857, 0.25, 0.2834]], "relaxed_in": "r²SCAN+U (U = 1 eV on Ce)", "starting_structure": "a calculated one from the Materials Project"}, "ground_state": {"method": "r²SCAN+U", "program": "dft", "energy_above_hull_meV_per_atom": 0, "band_gap_eV": 0.58, "magnetic_order": "ferromagnetic", "kind_of_order_is_decided_in_this_method": false}, "notes_on_the_results": {"notes": ["With 2% less and more volume (steps of 0.02 in ln V), and the shape and atoms relaxed, in the same magnetic order, the pressure changes by +1.89 and −1.84 GPa, which is a bulk modulus of 93.3 GPa. Each 1% of volume changes a by 0.52%, b by 0.15% and c by 0.32%.", "The r²SCAN+U gap changes by −68 meV when squeezed and by +72 meV when stretched, so dE/d ln V is 3.48 eV and dE/dP is −37.3 meV per GPa.", "The least direct gap changes by −66 meV when squeezed and by +69 meV when stretched, so its dE/d ln V is 3.37 eV and its dE/dP is −36.1 meV per GPa.", "The integral of the spin density's size, which is 0.32 μB per atom, changes by −0.13% when squeezed and by +0.14% when stretched, so d ln m/d ln V is 0.07. The net moment doesn't change.", "The remaining notes are on the crystal's structure and ground state.", "Learned potentials relaxed some other structures of this formula and put them higher, and DFT didn't calculate them, so one may still be lower.", "The magnetic order is undecided, since the lowest states are too close to rank with confidence.", "The gap depends on the order: in r²SCAN+U and on the same k-points, another state, with opposed spins and no net moment, has a gap that is 0.12 eV wider."]}, "run_times": {"this_property": ["r²SCAN+U relaxation in a fixed cell, 8 runs (28 atoms, 90 k-points, spin-polarised): from 3.9 min (3 steps) to 7.9 min (7 steps) on 16 vCPUs (AMD EPYC), summing to 50 min.", "r²SCAN+U single point with band energies, 3 runs (28 atoms, 90 k-points, spin-polarised): from 1.7 min to 2.1 min (both of those: bands at 26 k-points) on 16 vCPUs (AMD EPYC), summing to 5.5 min.", "Together these used 15 vCPU-hours."]}}